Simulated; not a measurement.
{"formula": "Al7Te10", "space_group": "R32", "property": "large polarons", "method": {"name": "r²SCAN+rVV10, by Fröhlich's model and Feynman's solution of it, from the band masses, the Born charges and the vibrations at Γ, with the response to a field in r²SCAN", "program": "dft", "known_error": "In our tests on six simple semiconductors and halides, the electrons' coupling lay within 20% of the value that follows from measurements in five (listed by Devreese, arXiv:cond-mat/0004497) and was half of it in CuCl (whose measured phonon we took from memory), and holes, edges of d or f bands and compounds of Pb, Bi or Po weren't tested."}, "notes": ["Spin–orbit coupling is left out. Where an edge is made of the levels of Te, other than s levels, it can change that carrier's mass severalfold, and the other values change with the mass.", "Masses are in electron masses, at the polar phonons' energy from each band edge, and α is the Fröhlich coupling. The model leaves out short-range forces, which can trap a carrier whatever its α.", "Here k is in the reciprocal vectors of the cell that is given.", "The remaining notes are on the crystal's structure and ground state.", "The gap in r²SCAN+rVV10 is typically 20 to 30% too narrow, by our tests."], "caution": "Some of these results are doubtful; see the notes after them.", "values": {"electron_frohlich_coupling": null, "electron_polaron_binding_meV": null, "electron_polaron_mass_m_e": null, "hole_frohlich_coupling": null, "hole_polaron_binding_meV": null, "hole_polaron_mass_m_e": null, "mean_longitudinal_polar_phonon_meV": null}, "structure": {"cell": {"a": 14.497, "c": 18.019}, "sites": [["Al", "6c", 0, 0, 0.0717], ["Al", "18f", 0.0048, 0.5905, 0.7487], ["Al", "18f", 0.0783, 0.8847, 0.2698], ["Te", "6c", 0, 0, 0.3294], ["Te", "9d", 0.4152, 0, 0], ["Te", "9e", 0.8255, 0, 0.5], ["Te", "18f", 0.0319, 0.5647, 0.3938], ["Te", "18f", 0.0574, 0.1919, 0.1289]], "relaxed_in": "r²SCAN+rVV10", "starting_structure": "a calculated one from the Materials Project"}, "ground_state": {"method": "r²SCAN+rVV10", "program": "dft", "energy_above_hull_meV_per_atom": 0, "magnetic_order": "none"}, "notes_on_the_results": {"notes": ["A polar vibration is so soft that the coupling depends on small errors in the forces. The lowest polar one lies at 31 cm⁻¹, and its kinetic energy is 98% Te. Adding (2.5 meV)² to the square of each vibration's energy changes the coupling by more than our limit of 8%.", "ε∞ is 6.98 and ε₀ is 9.40, and 1/ε∞ − 1/ε₀, as a mean over directions, is 0.0366. The longitudinal polar modes that screen most lie between 5 and 43 meV. One mean stands for them only roughly. Of all this, only ε∞ counts as a value.", "Electrons, at a point near k = (0, 0.04, 0.76): the conductivity mass is 0.77, and α uses ⟨√m⟩² = 1.1. Summed over the polar modes, α is 0.88, and with a mean phonon of 27 meV the length √(ħ/2mω) is 11.4 Å. The polaron is bound by 24.3 meV, and its mass is 1.0. With the band's anisotropy, the coupling is taken to add to the polaron's mass as α = 1.44 would in a round band. By direction and band, the masses run from about 0.28 to 2.8 or more, so one mass stands for them only roughly. None of these numbers for the electrons counts as a value, since they rest on that soft vibration.", "Holes, at a point near k = (0.26, 0.26, 0): the conductivity mass is 2.3, and α uses ⟨√m⟩² = 3.6. Summed over the polar modes, α is 1.63, and with a mean phonon of 27 meV the length √(ħ/2mω) is 6.3 Å. The polaron is bound by 44.8 meV, and its mass is 3.4. With the band's anisotropy, the coupling is taken to add to the polaron's mass as α = 2.16 would in a round band. By direction and band, the masses run from about 1.5 to 19 or more, so one mass stands for them only roughly. None of these numbers for the holes counts as a value, since they rest on that soft vibration."]}, "run_times": {"this_property": ["r²SCAN+rVV10 finite-difference Γ-point phonons with their ground state (34 atoms, 3×3×3 k-mesh): 27 s on one H100 GPU.", "r²SCAN DFPT permittivity and Born charges with their ground state (34 atoms, 3×3×3 k-mesh, further k-points of its own for the field's response): 96 s on 16 vCPUs (AMD EPYC).", "r²SCAN+rVV10 single point with band energies, 4 runs (34 atoms, 3×3×3 k-mesh): from 11 s (bands at 1 k-point) to 4.5 min (bands at 197 k-points) on 16 vCPUs, summing to 7.4 min.", "Together these used 2.4 vCPU-hours and 27 s of an H100."]}}